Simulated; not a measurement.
{"formula": "Ag3VSe3S", "space_group": "R3m", "property": "point defect", "of": {"defect": "interstitial H"}, "method": {"name": "HSE06 supercell at one k-point, with the atoms held where r²SCAN+rVV10 left them after a search in PBEsol, and corrected for its size", "program": "VASP 6.6.1, with our DFT code for the band gap and the permittivities, and pydefect 0.10.1 for the correction", "known_error": "Hydrogen's levels were 0.09 eV from measured ones on average in eight semiconductors."}, "notes": ["Charges from +1 to −3 were calculated, in a supercell of 48 atoms whose images lie 10.3 Å apart. There, at one mean-value k-point, away from Γ, VASP relaxed 17 defect structures with PBEsol, and then, with r²SCAN+rVV10, the best at each charge that the defect held. A relaxation stops, often at its first step in the second functional, once it is predicted to gain under 4 meV more in the first or 8 meV in the second, and that gain is counted. One that runs out of steps may have up to 50 meV left. The size correction (after Kumagai and Oba) uses a static permittivity of 6.5 to 6.9 by axis.", "The remaining notes are on the crystal's structure and ground state.", "r²SCAN+rVV10 puts Cu's and Ag's filled d levels too high, so such a compound's gap is typically 0.6 to 1.1 eV too narrow, and can close."], "caution": "Some of these results are doubtful; see the notes after them.", "structure": {"cell": {"a": 8.378, "c": 10.852}, "sites": [["Ag", "9b", 0.1674, 0.8326, 0], ["V", "3a", 0, 0, 0.1655], ["Se", "9b", 0.1562, 0.8438, 0.2374], ["S", "3a", 0, 0, 0.9614]], "relaxed_in": "r²SCAN+rVV10", "starting_structure": "a calculated one from the Open Quantum Materials Database"}, "values": {"host_band_gap_eV": 1.55, "stable_charges": [0], "further_charges_may_be_stable": true, "transition_levels": []}, "ground_state": {"method": "r²SCAN+rVV10", "program": "our DFT code", "energy_above_hull_meV_per_atom": 92, "magnetic_order": "none"}, "notes_on_the_results": {"notes": ["VASP then ran HSE06 on three of the defect's structures and on the perfect cell, with the atoms held. Those are the states that were stable in r²SCAN or might become so, and the hybrid hasn't tested any other charge. The valence-band top is the perfect cell's highest level, moved by r²SCAN's step from its k-point to the true top, and the gap of 1.5 eV is HSE06's by our DFT code.", "The defect is neutral at every Fermi level, with no level found in the gap. No positive state was found to be stable in the gap (though the crossing (+1/0) lies only 0.35 eV inside the valence band). No negative state was found to be stable in the gap.", "Counting from the valence-band top, the study from r²SCAN+rVV10's energies, in the same gap, has no level in the gap.", "At a charge of 0, with one unpaired electron and 77% of the atoms' spin on one V, it has 1 S at 1.37 Å, and one Ag atom has moved 1.1 Å away from it.", "In our runs such a defect very seldom keeps an odd electron at every Fermi level, so another stable charge and its level may well have been missed. Only its likeliest places were calculated, so a lower one may have been missed. Only the nearest neighbours are listed, so longer bonds may be left out."]}, "run_times": {"this_property": ["Our DFT code, r²SCAN single point, 2 runs (8 atoms): 10 s (54 k-points) and 15 s (196 k-points) on 4 vCPUs (AMD EPYC).", "Our DFT code, r²SCAN single point with band energies, 3 runs (8 atoms, 108 k-points): from 9 s (bands at 8 k-points) to 44 s (bands at 26 k-points) on 4 vCPUs, summing to 85 s.", "Our DFT code, HSE06 single point with band energies (8 atoms, 80 k-points, bands at 3 k-points): 2.4 min on 16 vCPUs (Intel Xeon).", "Our DFT code, r²SCAN single point with band energies (8 atoms, 108 k-points, bands at 4 k-points): 11 s on 4 vCPUs (Intel Xeon).", "Our DFT code, r²SCAN DFPT Γ-point phonons, permittivity and Born charges with their ground state (8 atoms, 108 k-points, further k-points of its own for the field's response): 53 s on 16 vCPUs (Intel Xeon).", "pydefect, finite-size charge corrections, 19 runs: 2 to 3 s each on 4 vCPUs (AMD EPYC), summing to 40 s.", "Its runs, timed or not, include those on the perfect crystal, and the semilocal search for the defect's structures."]}}